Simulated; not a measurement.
{"material": "P6₃/mcm Hf₅Si₃(10-11) on P4/mcc TaTe₄(100)", "family": "joints between two conductors", "design": {"substrate": "TaTe4", "film": "Hf5Si3", "fit": 1}, "method": "One abrupt interface between two stoichiometric slabs in vacuum, at 0 K, with the film strained to the substrate. Indices are on the axes of each space group's standard setting. Each crystal was relaxed beforehand in r²SCAN+rVV10 in VASP. The learned potential PET-MAD ranked its faces and endings, and with D3 chose the arrangement, and but for magnetic metals and some other magnets set the film's thinning and inner displacements and each slab's far face, which DFT holds as they are. r²SCAN+rVV10 in our DFT code (PAW, 480 eV, dipole correction) relaxed up to 6 Å on each side of the interface, and the same atoms of each slab alone, for up to three pairs of endings. The values are those of the pair with the highest work of separation less the cost of its two cuts, which is the potential's less what the bare slabs gain in DFT.", "check_against_measurements": {"summary": "The works were compared with published values for 30 pairs. The 6 pairs of solid elements, whose values rest on estimated surface energies, were 0.27 J/m² off (root mean square), but the 24 of a metal on a carbide, nitride or boride, mostly measured as liquid drops and then raised by 28% (the median by which the solid metals' calculated surface energies exceed their liquids' measured surface tensions), were 1.3 J/m² too high on average, and their differences hardly beat predicting none (1.15 against 1.26 J/m²). The work functions of 41 faces, nearly all of elements, were 0.31 eV off, and 0.11 eV too low on average. Works between other compounds, and the distance, are unchecked. About a fifth of the library was added after this comparison: most of its magnets, ordered alloys and semimetals, every crystal of over 24 atoms, and those with Pr, Nd or a noble gas.", "properties": {"work of separation": {"bar": "missed, with an error in a change of 1.18 J/m², against a bar of 0.45 and 1.44 for predicting no change", "least_change_taken_as_resolved": "1.45 J/m²"}, "contact potential": {"bar": "missed, with an error in a change of 0.41 eV, against a bar of 0.30 and 0.82 for predicting no change", "least_change_taken_as_resolved": "0.45 eV"}}}, "warnings": ["Nothing tests how far the two crystals would react in time, or whether this interface could be grown. Other faces, endings or oxygen contents can give very different values."], "caution": "Some of these results are doubtful; see the notes after them.", "substrate": {"formula": "TaTe4", "space_group": "P4/mcc", "lattice_lengths_A": [6.552, 6.552, 6.866], "face": "(100)", "cells_in_the_ending": 1, "outer_planes_before_relaxing": "Te₂, Te₂ at 1.2 Å, Ta₂ at 2.1 Å", "on_the_relaxed_bare_face": "each element's outermost atom lies at a depth of 0.0 Å for Te and 2.2 Å for Ta", "bare_work_function_eV": 4.86}, "film": {"formula": "Hf5Si3", "space_group": "P6_3/mcm", "lattice_lengths_A": [7.846, 7.846, 5.456], "face": "(10-11)", "cells_in_the_ending": 1, "outer_planes_before_relaxing": "HfSi, Hf₂ at 0.7 Å, HfSi at 1.4 Å, HfSi at 1.8 Å", "on_the_relaxed_bare_face": "each element's outermost atom lies at a depth of 0.0 Å for Hf and 0.4 Å for Si", "note": "The lattice lengths are the unstrained crystal's, and the bare levels the strained film's.", "bare_work_function_eV": 3.67}, "fit": "2 cells of Hf₅Si₃(10-11) on 3 of TaTe₄(100), with [2-1-1-3] along [011], in 134.9 Å² and 156 atoms; the film is strained by +2.9% and −4.0% in the plane and +0.5% along its normal", "values": {"work_of_separation_J_per_m2": 2.0, "shortest_distance_across_A": 2.62, "contact_potential_eV": -1.19}, "standard_errors": {}, "definitions": {"work_of_separation_J_per_m2": "The energy to part the interface into two relaxed slabs, with the film still strained.", "shortest_distance_across_A": "The shortest distance between an atom of the substrate and one of the film.", "contact_potential_eV": "The film's work function less the substrate's, on the bare faces that join."}, "search": ["the learned potential PET-MAD, with D3's dispersion, relaxed 30 placings of 3 pairs of endings, and has a work of separation of 2.00 J/m² for this one", "TaTe₄ ends, before relaxing and in one cell of its face, in Te₂, Te₂ at 1.2 Å, Ta₂ at 2.1 Å", "Hf₅Si₃ ends, before relaxing and in one cell of its face, in HfSi, Hf₂ at 0.7 Å, HfSi at 1.4 Å, HfSi at 1.8 Å"], "other_endings": ["in the same DFT with Hf₅Si₃ ending in Hf, HfSi at 0.6 Å, HfSi at 1.1 Å, HfSi at 1.5 Å (the cut goes through a plane of Hf₂, and leaves it partly filled, with Hf), which ranks 0.13 J/m² behind: contact potential −1.18 eV and work of separation 1.88 J/m², with a bare work function of 3.68 eV for Hf₅Si₃ and Hf–Te nearest across (its joined cell's furthest atom, of Te, moved 2.45 Å; less sure, for a rearranged joined cell and a slab that may have changed form)", "in the same DFT with Hf₅Si₃ ending in HfSi, HfSi at 0.4 Å, Hf₂ at 1.1 Å, HfSi at 1.7 Å, which ranks 0.30 J/m² behind: contact potential −0.92 eV and work of separation 1.71 J/m², with a bare work function of 3.94 eV for Hf₅Si₃ and Si–Te nearest across (its joined cell's furthest atom, of Te, moved 1.54 Å; less sure, for a rearranged joined cell)"], "bonding": "shortest distance across 2.62 Å (Si–Te, the film's atom first); contacts within 1.17 times their covalent radii and 0.7 Å of both atoms' shortest: Si–Te 0.7 per nm² at 2.62 Å, Hf–Te 17.0 per nm² at 2.76–3.19 Å", "structure": {"cell_A": [[6.552, 6.866, 0.0], [-13.103, 6.866, 0.0], [0.0, 0.0, 38.4]], "symbols": "Te Te Te Te Ta Ta Te Te Te Te Te Te Te Te Ta Ta Te Te Te Te Te Te Te Te Ta Ta Te Te Te Te Te Te Te Te Ta Ta Te Te Te Te Te Te Te Te Ta Ta Te Te Te Te Te Te Te Te Ta Ta Te Te Te Te Hf Si Hf Si Hf Hf Si Hf Hf Si Hf Si Hf Hf Si Hf Hf Si Hf Si Hf Hf Si Hf Hf Si Hf Si Hf Hf Si Hf Hf Si Hf Si Hf Hf Si Hf Hf Si Hf Si Hf Hf Si Hf Hf Si Hf Si Hf Hf Si Hf Hf Si Hf Si Hf Hf Si Hf Hf Si Hf Si Hf Hf Si Hf Hf Si Hf Si Hf Hf Si Hf Hf Si Hf Si Hf Hf Si Hf Hf Si Hf Si Hf Hf Si Hf", "substrate_atoms": 60, "positions_from_the_learned_potential_A": [[-0.63, 6.87, 6.73], [-5.93, 10.3, 6.73], [-4.47, 6.87, 7.84], [-2.09, 10.3, 7.84], [-6.55, 12.02, 8.93], [-6.55, 8.59, 8.93], [-2.15, 6.87, 9.81], [-4.4, 10.31, 9.81], [-5.53, 6.87, 11.03], [-1.03, 10.3, 11.04], [-1.1, 6.82, 12.92], [-5.38, 10.06, 13.24], [-4.47, 6.96, 14.61], [-2.0, 10.27, 14.88], [-6.34, 11.62, 15.32], [-6.69, 8.51, 15.3], [-1.82, 6.8, 16.48], [-4.2, 10.43, 17.12], [-6.34, 6.82, 17.77], [-0.67, 10.1, 19.19], [-7.18, 6.87, 6.73], [0.63, 3.44, 6.73], [-11.02, 6.87, 7.84], [-8.64, 10.3, 7.84], [-0.0, 5.16, 8.93], [-0.0, 1.72, 8.93], [-8.71, 6.87, 9.81], [2.15, 3.44, 9.81], [-12.08, 6.87, 11.03], [-7.58, 10.3, 11.04], [-7.65, 6.94, 13.06], [1.21, 3.61, 12.95], [-11.04, 6.83, 14.35], [-8.71, 10.42, 14.57], [-0.1, 5.11, 14.93], [0.06, 2.06, 14.88], [-8.9, 6.92, 16.23], [1.19, 3.48, 16.86], [-10.36, 8.63, 19.39], [-7.56, 10.18, 17.48], [5.92, 6.87, 6.73], [-5.93, 3.44, 6.73], [2.08, 6.87, 7.84], [-2.09, 3.44, 7.84], [-6.55, 5.16, 8.93], [-0.0, 8.59, 8.93], [4.4, 6.87, 9.81], [-4.4, 3.44, 9.81], [1.02, 6.87, 11.03], [-1.03, 3.44, 11.04], [5.62, 6.71, 13.29], [-5.66, 3.45, 13.23], [2.18, 6.72, 15.22], [-2.25, 3.35, 14.61], [-6.66, 5.44, 15.25], [-0.0, 8.23, 15.02], [6.04, 6.94, 16.86], [-5.24, 3.36, 16.54], [0.78, 6.15, 18.95], [-2.21, 2.94, 18.23], [2.41, 5.31, 31.35], [-5.94, 3.15, 31.67], [-3.89, 4.92, 31.37], [-2.45, 7.14, 31.15], [-0.75, 5.39, 30.26], [2.43, 8.61, 30.44], [4.29, 6.76, 30.11], [-0.72, 2.23, 30.18], [-0.69, 8.38, 29.6], [1.28, 3.85, 29.36], [-5.58, 4.23, 29.16], [-2.76, 3.78, 29.19], [-3.26, 6.29, 28.49], [1.83, 6.25, 28.43], [1.38, 8.75, 27.83], [-2.32, 1.49, 27.82], [-0.77, 4.26, 27.37], [0.47, 1.82, 27.5], [2.6, 3.52, 27.01], [4.14, 5.79, 26.91], [-3.96, 3.87, 26.34], [-0.71, 7.31, 26.34], [1.05, 5.41, 25.77], [2.6, 7.67, 25.62], [5.88, 6.92, 25.25], [-1.83, 2.55, 25.28], [0.96, 2.85, 24.92], [0.5, 9.3, 24.79], [3.33, 4.94, 24.24], [-1.4, 4.9, 24.18], [-1.86, 7.42, 23.6], [0.96, 6.96, 23.52], [-3.9, 2.95, 23.21], [3.75, 7.31, 23.16], [-0.62, 2.1, 22.75], [0.86, 4.38, 22.6], [-0.63, 9.39, 22.1], [-3.93, 5.91, 22.22], [-2.1, 4.07, 21.47], [-0.68, 6.35, 21.38], [2.67, 5.63, 21.12], [1.54, 8.12, 21.19], [-2.42, 1.48, 20.63], [-2.88, 7.85, 20.51], [0.25, 3.46, 19.93], [-4.56, 3.56, 19.92], [4.8, 6.08, 19.65], [-2.14, 5.63, 19.04], [-7.42, 5.31, 31.35], [-9.22, 10.02, 31.67], [-7.17, 11.79, 31.37], [-12.28, 7.14, 31.15], [-4.02, 12.25, 30.26], [-7.39, 8.61, 30.44], [-5.54, 6.76, 30.11], [-4.0, 9.09, 30.18], [-10.51, 8.38, 29.6], [-2.0, 10.72, 29.36], [-8.86, 11.09, 29.16], [-6.04, 10.65, 29.19], [-6.53, 13.15, 28.49], [-7.99, 6.25, 28.43], [-8.45, 8.75, 27.83], [-5.59, 8.36, 27.82], [-4.04, 11.13, 27.37], [-2.8, 8.68, 27.5], [-0.67, 10.39, 27.01], [-5.69, 5.79, 26.91], [-7.23, 10.74, 26.34], [-10.54, 7.31, 26.34], [-8.78, 5.41, 25.77], [-7.23, 7.67, 25.62], [-3.94, 6.92, 25.25], [-5.1, 9.42, 25.28], [-2.31, 9.71, 24.92], [-9.32, 9.28, 24.82], [-6.51, 4.94, 24.18], [-4.67, 11.74, 24.13], [-11.65, 7.39, 23.57], [-8.9, 6.94, 23.5], [-7.18, 9.8, 23.25], [-6.15, 7.3, 22.96], [-3.99, 9.01, 22.71], [-2.42, 11.29, 22.54], [-10.37, 9.41, 22.2], [-7.25, 12.74, 22.26], [-5.55, 10.9, 21.36], [-10.56, 6.33, 21.2], [-7.09, 5.57, 20.92], [-8.08, 8.02, 21.26], [-5.66, 8.47, 20.21], [0.14, 0.75, 20.4], [-3.27, 10.51, 19.94], [-8.13, 10.47, 20.24], [-4.66, 6.08, 19.61], [-5.84, 12.16, 18.92]], "relaxed_positions_A": [[-0.63, 6.87, 6.73], [-5.93, 10.3, 6.73], [-4.47, 6.87, 7.84], [-2.09, 10.3, 7.84], [-6.55, 12.02, 8.93], [-6.55, 8.59, 8.93], [-2.15, 6.87, 9.81], [-4.4, 10.31, 9.81], [-5.53, 6.87, 11.03], [-1.03, 10.3, 11.04], [-1.09, 6.74, 13.0], [-5.44, 10.07, 13.31], [-4.43, 6.92, 14.79], [-1.96, 10.3, 14.86], [-6.42, 11.59, 15.43], [-6.62, 8.57, 15.53], [-1.79, 6.79, 16.65], [-4.31, 10.3, 17.07], [-6.37, 6.83, 17.95], [-0.67, 10.2, 19.32], [-7.18, 6.87, 6.73], [0.63, 3.44, 6.73], [-11.02, 6.87, 7.84], [-8.64, 10.3, 7.84], [-0.0, 5.16, 8.93], [-0.0, 1.72, 8.93], [-8.71, 6.87, 9.81], [2.15, 3.44, 9.81], [-12.08, 6.87, 11.03], [-7.58, 10.3, 11.04], [-7.57, 7.01, 13.2], [1.14, 3.65, 12.95], [-11.09, 6.82, 14.45], [-8.68, 10.38, 14.59], [-0.05, 5.12, 15.08], [0.09, 2.13, 14.94], [-8.95, 6.94, 16.37], [1.58, 3.47, 16.67], [-10.42, 8.69, 19.57], [-7.63, 10.19, 17.65], [5.92, 6.87, 6.73], [-5.93, 3.44, 6.73], [2.08, 6.87, 7.84], [-2.09, 3.44, 7.84], [-6.55, 5.16, 8.93], [-0.0, 8.59, 8.93], [4.4, 6.87, 9.81], [-4.4, 3.44, 9.81], [1.02, 6.87, 11.03], [-1.03, 3.44, 11.04], [5.67, 6.75, 13.34], [-5.8, 3.47, 13.37], [2.23, 6.74, 15.17], [-2.23, 3.4, 14.71], [-6.67, 5.55, 15.41], [-0.02, 8.12, 15.09], [5.97, 6.92, 16.93], [-5.27, 3.33, 16.55], [0.78, 5.98, 19.02], [-2.19, 2.9, 18.4], [2.37, 5.3, 31.52], [-5.98, 3.14, 31.84], [-3.93, 4.91, 31.54], [-2.49, 7.13, 31.32], [-0.79, 5.38, 30.43], [2.39, 8.6, 30.61], [4.24, 6.75, 30.28], [-0.76, 2.22, 30.35], [-0.73, 8.37, 29.77], [1.24, 3.84, 29.54], [-5.62, 4.21, 29.33], [-2.8, 3.77, 29.36], [-3.3, 6.28, 28.66], [1.79, 6.24, 28.6], [1.34, 8.74, 28.0], [-2.36, 1.48, 27.99], [-0.81, 4.25, 27.54], [0.43, 1.81, 27.67], [2.56, 3.51, 27.18], [4.1, 5.78, 27.08], [-4.0, 3.86, 26.52], [-0.75, 7.3, 26.51], [1.01, 5.4, 25.94], [2.56, 7.66, 25.79], [5.84, 6.91, 25.42], [-1.87, 2.54, 25.45], [0.92, 2.84, 25.09], [0.46, 9.29, 24.96], [3.3, 4.92, 24.42], [-1.43, 4.89, 24.36], [-1.87, 7.41, 23.77], [0.92, 6.96, 23.69], [-3.93, 2.93, 23.38], [3.72, 7.29, 23.33], [-0.63, 2.08, 22.91], [0.84, 4.38, 22.79], [-0.64, 9.38, 22.25], [-3.97, 5.9, 22.41], [-2.13, 4.07, 21.69], [-0.66, 6.35, 21.52], [2.65, 5.64, 21.24], [1.51, 8.11, 21.33], [-2.44, 1.46, 20.81], [-2.93, 7.79, 20.62], [0.23, 3.42, 20.22], [-4.52, 3.57, 20.1], [4.78, 6.08, 19.75], [-2.13, 5.56, 19.21], [-7.46, 5.3, 31.52], [-9.26, 10.01, 31.84], [-7.21, 11.77, 31.54], [-12.32, 7.13, 31.32], [-4.06, 12.24, 30.43], [-7.43, 8.6, 30.61], [-5.58, 6.75, 30.28], [-4.04, 9.08, 30.35], [-10.55, 8.37, 29.77], [-2.04, 10.71, 29.54], [-8.9, 11.08, 29.33], [-6.08, 10.64, 29.36], [-6.57, 13.14, 28.66], [-8.03, 6.24, 28.6], [-8.49, 8.74, 28.0], [-5.63, 8.34, 27.99], [-4.08, 11.12, 27.54], [-2.84, 8.67, 27.67], [-0.71, 10.38, 27.18], [-5.73, 5.78, 27.08], [-7.27, 10.73, 26.52], [-10.58, 7.3, 26.51], [-8.82, 5.4, 25.94], [-7.27, 7.66, 25.79], [-3.98, 6.91, 25.42], [-5.15, 9.41, 25.45], [-2.35, 9.7, 25.09], [-9.34, 9.27, 25.02], [-6.56, 4.93, 24.34], [-4.71, 11.73, 24.28], [-11.69, 7.37, 23.75], [-8.94, 6.92, 23.66], [-7.22, 9.77, 23.42], [-6.2, 7.29, 23.12], [-4.0, 8.98, 22.86], [-2.47, 11.27, 22.67], [-10.38, 9.42, 22.41], [-7.28, 12.72, 22.42], [-5.56, 10.89, 21.55], [-10.6, 6.35, 21.33], [-7.1, 5.6, 21.1], [-8.17, 8.01, 21.41], [-5.72, 8.45, 20.39], [0.09, 0.69, 20.51], [-3.3, 10.48, 20.09], [-8.14, 10.47, 20.39], [-4.6, 6.11, 19.74], [-5.85, 12.1, 19.01]], "largest_force_eV_per_A": 0.064}, "notes_on_the_results": {"warnings": ["The joined cell has rearranged, moving an atom of Te in TaTe₄ by 3.3 Å, and another search could end elsewhere.", "The crystals have begun to react or mix, and the values include that. These atoms have lost at least half of their shortest bonds to their own crystal, and are bonded to the other: 3 Te of TaTe₄ (from Ta to Hf).", "In the joined cell, through much of the slab of TaTe₄, some distances between neighbours have changed by about 0.6 Å beyond any strain, so it may no longer have the structure that is named."]}, "run_times": ["structure search with the learned potential PET-MAD and D3 (156 atoms): 478 s on 16 vCPUs (AMD EPYC).", "r²SCAN+rVV10 relaxation of a slab in our DFT code, 7 runs (60 to 156 atoms): 41 to 2,248 s each on 16 vCPUs (AMD EPYC, Intel Xeon).", "r²SCAN+rVV10 single point of a slab in our DFT code, 7 runs (60 to 156 atoms): 29 to 748 s each on 16 vCPUs (AMD EPYC, Intel Xeon)."]}